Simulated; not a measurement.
{"formula": "Cs4ZnGe2O7", "space_group": "P-1", "property": "spin–orbit splittings at the band edges", "method": {"name": "r²SCAN with spin–orbit coupling", "program": "dft", "known_error": "In our tests on 11 semiconductors with no atom heavier than tellurium, r²SCAN's split-off energies were typically 5% under the measured ones (in Carrier and Wei, arXiv:cond-mat/0403409), while its gaps are usually too narrow, and its spin splittings have had only one test against measurement (Sakano et al., arXiv:1205.3005)."}, "notes": ["The bands, and so the gap, were made self-consistent with spin–orbit coupling, with no atom moved.", "The crystal has an inversion, which with time reversal keeps every level twofold, so no band's spins are split.", "Coordinates of k are in the reciprocal axes of the conventional cell.", "The remaining notes are on the crystal's structure and ground state.", "The gap in r²SCAN is typically 20 to 30% too narrow, by our tests."], "values": {"r²SCAN_gap_without_the_coupling_eV": 2.95, "r²SCAN_gap_with_the_coupling_eV": 2.95, "valence_top_at": "zone-boundary point k = (0.5, −0.5, 0)", "conduction_bottom_at": "Γ", "valence_spin_splitting_meV": 0, "valence_spin_splitting_coefficient_α_eV_Å": 0, "conduction_spin_splitting_meV": 0, "conduction_spin_splitting_coefficient_α_eV_Å": 0}, "structure": {"cell": {"a": 6.672, "b": 7.624, "c": 7.585, "alpha": 114.66, "beta": 107.75, "gamma": 100.6}, "sites": [["Cs", "2i", 0.1835, 0.7742, 0.4174], ["Cs", "2i", 0.4359, 0.7225, 0.9554], ["Zn", "1a", 0, 0, 0], ["Ge", "2i", 0.2774, 0.2718, 0.4185], ["O", "1h", 0.5, 0.5, 0.5], ["O", "2i", 0.0163, 0.2579, 0.2505], ["O", "2i", 0.2941, 0.2599, 0.6436], ["O", "2i", 0.3028, 0.0582, 0.2193]], "relaxed_in": "r²SCAN", "starting_structure": "a calculated one from the Open Quantum Materials Database"}, "ground_state": {"method": "r²SCAN", "program": "dft", "energy_above_hull_meV_per_atom": 50, "magnetic_order": "none"}, "notes_on_the_results": {"notes": ["Without the coupling, neither edge is a threefold level that lies clear of the other bands, so no split-off energy is given."]}, "run_times": {"this_property": ["r²SCAN+SOC single point with band energies (14 atoms, 36 k-points, with a search for the band edges over many further k-points): 51 s on 16 vCPUs (Intel Xeon)."]}}